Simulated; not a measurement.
{"formula": "Sc2O3", "space_group": "Ia-3", "property": "a dopant's or impurity's charge states, levels and formation energy", "of": {"defect": "Cl on O's site"}, "series": ["Guests on O's site in Sc2O3 (Ia-3)", "Cl on O's site in different crystals"], "results": {"r²SCAN": {"method": {"name": "r²SCAN supercell at one k-point, searched from several starting structures in PBEsol, corrected for its size, and set against HSE06's band edges, with the energies of the states that are stable or nearly so from a larger supercell of 160 atoms", "program": "VASP 6.6.1 for the supercells and the alignment of the band edges, and our DFT code for the host's permittivities, gap in HSE06 and competing phases, with our own scripts for the search, the relaxations and the size correction", "known_error": "As it's run here, 16 levels of single donors were 0.12 eV from measured ones on average, or 39% of their mean depth. It gave no value for 4 more, which may be the harder ones. The tests of the method as it's run here weren't blind: the calculation, and our rules for which values count, were refined after results on those cases had been seen, though nothing was fitted to them. With earlier builds and no larger supercell, a blind test missed our pass mark on 20 donors, whose depths were 0.15 eV from measured ones on average (75% of the mean depth). Formation energies were checked only for 8 interstitial 3d metals in Si, and were 0.43 eV (16%) from measured ones on average, and mostly too low.", "formation_energies": "They are VASP's, all lowered by 0.22 eV, which is our DFT code's difference from it on single points at a charge of +1, each with its own elements. That is because VASP's PAW files here are lighter."}, "values": {"host_band_gap_in_HSE06_eV": 5.69, "stable_charges": [1, 0, -1], "transition_levels": [{"charges": "+1/0", "above_valence_band_eV": 4.88, "below_conduction_band_eV": 0.81}, {"charges": "0/-1", "above_valence_band_eV": 5.18, "below_conduction_band_eV": 0.51}], "formation_energy_with_fermi_level_at_valence_band_top_eV": {"+1": -2.56, "0": 2.33, "-1": 7.51}, "formation_energy_with_fermi_level_in_mid_gap_eV": 0.29, "growth_for_these_energies": {"favours_the_defect": "most", "chemical_potentials_from_elements_at_0_K_eV": {"Cl": -3.39, "O": -6.43}, "in_equilibrium_with": ["solid Sc₂O from OQMD", "solid ScOCl (structure by analogy)"]}, "unpaired_electrons": {"+1": 0, "0": 1, "-1": 0}}, "bader_charges": {"method": "Bader's partition of r²SCAN's density in our DFT code, on VASP's structures and spins, in units of e. They are usually much smaller than formal charges.", "by_the_cell's_charge": {"+1": {"guest": -0.73, "atom_that_it_replaces": -1.4, "nearest_neighbours": [{"element": "Sc", "count": 4, "mean_charge": 2.06, "in_the_perfect_crystal": 2.1}, {"element": "O", "count": 3, "mean_charge": -1.39, "in_the_perfect_crystal": -1.4}]}, "0": {"guest": -0.74, "atom_that_it_replaces": -1.4, "nearest_neighbours": [{"element": "Sc", "count": 4, "mean_charge": 1.98, "in_the_perfect_crystal": 2.1}, {"element": "O", "count": 4, "mean_charge": -1.4, "in_the_perfect_crystal": -1.4}]}, "−1": {"guest": -0.75, "atom_that_it_replaces": -1.4, "nearest_neighbours": [{"element": "Sc", "count": 4, "mean_charge": 1.91, "in_the_perfect_crystal": 2.1}, {"element": "O", "count": 5, "mean_charge": -1.4, "in_the_perfect_crystal": -1.4}]}}}, "second_code": {"method": "Our DFT code repeated the stable states in r²SCAN as single points on VASP's structures and spins, with its own PAW files and its own energies of the elements. It then searched each for a lower electronic state, with the spin free and the atoms held. The structures, the band edges, any change in a larger supercell and any hydrogen-like estimate are taken from the first calculation, so those aren't checked.", "levels_above_valence_band": {"(+1/0)": {"VASP_eV": 4.88, "dft_eV": 4.88, "difference_as_percent_of_the_gap": 0.0}, "(0/−1)": {"VASP_eV": 5.18, "dft_eV": 5.17, "difference_as_percent_of_the_gap": -0.3}}, "formation_energy_from_the_elements_in_mid_gap": {"VASP_eV": 3.55, "dft_eV": 3.33, "difference_as_percent": -6.2}, "search_by_charge": {"+1": "It found no state more than 0.05 eV lower.", "0": "It found no state more than 0.05 eV lower.", "−1": "It found no state more than 0.05 eV lower."}}}, "HSE06": {"method": {"name": "HSE06 supercell at one k-point, with the atoms relaxed from where r²SCAN left them after a search in PBEsol, and corrected for its size, with r²SCAN's changes of energy in a larger supercell of 160 atoms", "program": "Our DFT code, after the semilocal runs in VASP 6.6.1, with our own scripts for the search, the relaxations and the size correction", "known_error": "As it's run here, 19 levels of single donors were 0.10 eV from measured ones on average, or 32% of their mean depth. It gave no value for 1 more, which may be the harder ones. The tests of the method as it's run here weren't blind: the calculation, and our rules for which values count, were refined after results on those cases had been seen, though nothing was fitted to them. With an earlier build of VASP, no larger supercell and the atoms held, a blind test missed our pass mark on 20 donors, whose depths were 0.13 eV from measured ones on average (59% of the mean depth)."}, "values": {"host_band_gap_eV": 5.71, "stable_charges": [1, 0, -1], "transition_levels": [{"charges": "+1/0", "above_valence_band_eV": 5.07, "below_conduction_band_eV": 0.64}, {"charges": "0/-1", "above_valence_band_eV": 5.33, "below_conduction_band_eV": 0.38}], "capture_of_a_carrier": {"charge_before": 0, "captures": "hole", "zero_phonon_line_eV": 5.07, "relaxation_energy_eV": 1.12, "mean_phonon_energy_meV": 62, "huang_rhys_factor": 18.1, "classical_barrier_to_nonradiative_capture_eV": 3.49, "emission_peak_if_radiative_eV": 3.95, "emission_width_at_300_K_eV": 0.68}}}, "DD-RSH-CAM": {"method": {"name": "DD-RSH-CAM supercell at one k-point, with the atoms relaxed from where r²SCAN left them after a search in PBEsol, and corrected for its size, with r²SCAN's changes of energy in a larger supercell of 160 atoms", "program": "Our DFT code, after the semilocal runs in VASP 6.6.1, with our own scripts for the search, the relaxations and the size correction", "known_error": "As it's run here, 20 levels of single donors were 0.15 eV from measured ones on average, or 50% of their mean depth, and mostly too deep. The tests of the method as it's run here weren't blind: the calculation, and our rules for which values count, were refined after results on those cases had been seen, though nothing was fitted to them. With an earlier build of VASP, no larger supercell and the atoms held, a blind test missed our pass mark on 17 donors, whose depths were 0.19 eV from measured ones on average (79% of the mean depth)."}, "values": {"host_band_gap_eV": 7.28, "stable_charges": [1, 0, -1], "transition_levels": [{"charges": "+1/0", "above_valence_band_eV": 6.02, "below_conduction_band_eV": 1.25}, {"charges": "0/-1", "above_valence_band_eV": 6.32, "below_conduction_band_eV": 0.96}], "capture_of_a_carrier": {"charge_before": 0, "captures": "hole", "zero_phonon_line_eV": 6.02, "relaxation_energy_eV": 1.24, "mean_phonon_energy_meV": 64, "huang_rhys_factor": 19.4, "classical_barrier_to_nonradiative_capture_eV": 4.64, "emission_peak_if_radiative_eV": 4.79, "emission_width_at_300_K_eV": 0.72}}}}, "formation_energy_from_the_elements_in_mid_gap": {"about": "The guest comes from its element at 0 K, and any atom that it replaces returns to its own, so no compound limits their chemical potentials. The Fermi level is in the middle of HSE06's gap, and each method has its own lowest charge there. The elements have r²SCAN's structures and magnetic orders in each method, but for weak moments and moves worth under 0.05 eV, and any change that r²SCAN found in a larger supercell is added in each. Unless it's noted otherwise, the r²SCAN and rev-vdW-DF2 values are VASP's, shifted by our DFT code's difference from it on single points in r²SCAN. The HSE06 value comes from the same code and supercells as its levels, with no dispersion forces. The rev-vdW-DF2 value comes from single points in VASP on r²SCAN's structures and spins, at each charge within 0.5 eV of the lowest in r²SCAN. HSE06's and rev-vdW-DF2's formation energies haven't been checked against measurements. The shift of VASP's values is 0.22 eV downwards.", "r²SCAN": {"program": "VASP, shifted towards our DFT code", "charge": 1, "energy_eV": 3.33}, "HSE06": {"program": "our DFT code", "charge": 1, "energy_eV": 3.26, "by_charge_with_fermi_level_at_valence_band_top_eV": {"+1": 0.4, "0": 5.47, "−1": 10.81}}, "rev-vdW-DF2": {"program": "VASP, shifted towards our DFT code", "charge": 1, "energy_eV": 3.3}, "agreement": {"on_the_sign": "they agree", "spread_eV": 0.07, "spread_as_percent_of_the_mean_size": 2}}, "explaining_quantities": {"about": "These are for the first supercell, and the charges that came out stable, except those whose energy is only an estimate. Each functional relaxes from the last one's structure, and stops once it's predicted to gain under 8 meV more (16 in r²SCAN, after its first step), so distances may be a few hundredths of an Å off its own minimum, or still the last one's. One k-point can split bonds that should be equal, by as much as 6% for a soft centre in a narrow gap, and so a splitting of that size doesn't show a real distortion. A guest's move off its site may be false too. Orbitals are Kohn–Sham ones at the supercell's one k-point, which misses the band edges, and count from that functional's own valence-band top with no correction for the cell's charge, so they aren't transition levels. The nearest atoms needn't all be bonded.", "host_band_edges_on_r²SCAN's_structure_with_the_mean_potentials_aligned": {"r²SCAN": {"valence_band_top_eV": 0.0, "conduction_band_bottom_eV": 4.45}, "HSE06": {"valence_band_top_eV": -0.68, "conduction_band_bottom_eV": 5.02}}, "host_static_permittivity_in_r²SCAN_principal_values": [15.6, 15.6, 15.6], "r²SCAN": {"moments_and_shares": "within VASP's atomic spheres", "nearest_atoms_of_the_replaced_atom_Å": {"Sc": [2.08, 2.12, 2.12, 2.16]}, "by_charge": {"+1": {"no_atom_moved_in_this_functional": true, "nearest_atoms_Å": {"Sc": [2.34, 2.43, 2.43, 2.55], "O": [2.65, 2.76, 2.85, 2.89]}, "guest_off_its_site_Å": 0.29, "largest_move_of_a_host_atom_Å": 0.34, "the_cell's_moment_μB": 0, "highest_filled_orbital": {"eV": -0.07, "percent_on_the_guest": 4}, "lowest_empty_orbital": {"eV": 4.58, "percent_on_the_guest": 0}}, "0": {"nearest_atoms_Å": {"Sc": [2.36, 2.44, 2.49, 2.53], "O": [2.68, 2.76, 2.85, 2.86, 2.93]}, "guest_off_its_site_Å": 0.29, "largest_move_of_a_host_atom_Å": 0.47, "the_cell's_moment_μB": 1, "moment_on_the_guest_μB": 0.0, "highest_filled_orbital": {"eV": 3.57, "percent_on_the_guest": 1}, "lowest_empty_orbital": {"eV": 4.6, "percent_on_the_guest": 0}}, "-1": {"nearest_atoms_Å": {"Sc": [2.44, 2.52, 2.53], "O": [2.69, 2.77, 2.84, 2.86, 2.88]}, "guest_off_its_site_Å": 0.28, "largest_move_of_a_host_atom_Å": 0.51, "the_cell's_moment_μB": 0, "highest_filled_orbital": {"eV": 3.82, "percent_on_the_guest": 0}, "lowest_empty_orbital": {"eV": 4.62, "percent_on_the_guest": 0}}}}, "HSE06": {"moments_and_shares": "Hirshfeld's and Voronoi's, in our DFT code", "nearest_atoms_of_the_replaced_atom_Å": {"Sc": [2.08, 2.12, 2.12, 2.15]}, "by_charge": {"+1": {"nearest_atoms_Å": {"Sc": [2.36, 2.42, 2.42, 2.55], "O": [2.66, 2.75, 2.84, 2.88]}, "guest_off_its_site_Å": 0.28, "largest_move_of_a_host_atom_Å": 0.35, "the_cell's_moment_μB": 0, "highest_filled_orbital": {"eV": -0.07, "percent_on_the_guest": 4}, "lowest_empty_orbital": {"eV": 5.86, "percent_on_the_guest": 1}}, "0": {"nearest_atoms_Å": {"Sc": [2.36, 2.44, 2.48, 2.54], "O": [2.68, 2.76, 2.84, 2.86, 2.94]}, "guest_off_its_site_Å": 0.3, "largest_move_of_a_host_atom_Å": 0.46, "the_cell's_moment_μB": 1, "moment_on_the_guest_μB": 0.01, "highest_filled_orbital": {"eV": 4.16, "percent_on_the_guest": 1}, "lowest_empty_orbital": {"eV": 5.86, "percent_on_the_guest": 1}}, "-1": {"nearest_atoms_Å": {"Sc": [2.45, 2.52, 2.52], "O": [2.69, 2.77, 2.84, 2.87, 2.89, 2.96]}, "guest_off_its_site_Å": 0.28, "largest_move_of_a_host_atom_Å": 0.5, "the_cell's_moment_μB": 0, "highest_filled_orbital": {"eV": 4.38, "percent_on_the_guest": 1}, "lowest_empty_orbital": {"eV": 5.88, "percent_on_the_guest": 1}}}}, "DD-RSH-CAM": {"moments_and_shares": "Hirshfeld's and Voronoi's, in our DFT code", "nearest_atoms_of_the_replaced_atom_Å": {"Sc": [2.08, 2.12, 2.12, 2.15]}, "by_charge": {"+1": {"nearest_atoms_Å": {"Sc": [2.34, 2.42, 2.43, 2.55], "O": [2.67, 2.76, 2.84, 2.88]}, "guest_off_its_site_Å": 0.29, "largest_move_of_a_host_atom_Å": 0.35, "the_cell's_moment_μB": 0, "highest_filled_orbital": {"eV": -0.07, "percent_on_the_guest": 6}, "lowest_empty_orbital": {"eV": 7.37, "percent_on_the_guest": 2}}, "0": {"nearest_atoms_Å": {"Sc": [2.36, 2.44, 2.49, 2.54], "O": [2.69, 2.76, 2.84, 2.87, 2.94]}, "guest_off_its_site_Å": 0.3, "largest_move_of_a_host_atom_Å": 0.46, "the_cell's_moment_μB": 1, "moment_on_the_guest_μB": 0.01, "highest_filled_orbital": {"eV": 4.66, "percent_on_the_guest": 1}, "lowest_empty_orbital": {"eV": 7.31, "percent_on_the_guest": 1}}, "-1": {"nearest_atoms_Å": {"Sc": [2.44, 2.52, 2.53], "O": [2.7, 2.76, 2.83, 2.87, 2.9, 2.96]}, "guest_off_its_site_Å": 0.29, "largest_move_of_a_host_atom_Å": 0.5, "the_cell's_moment_μB": 0, "highest_filled_orbital": {"eV": 4.94, "percent_on_the_guest": 1}, "lowest_empty_orbital": {"eV": 7.42, "percent_on_the_guest": 1}}}}}, "structure": {"host": {"relaxed_in": "r²SCAN", "relaxed_by": "our DFT code", "cell": {"a": 9.834}, "sites": [["Sc", "8a", 0, 0, 0], ["Sc", "24d", 0.2859, 0, 0.25], ["O", "48e", 0.0955, 0.1415, 0.6312]], "starting_structure": "a measured one from the Crystallography Open Database"}, "defect_in_r²SCAN": {"supercell_vectors_Å": [[0.0, 0.0, -9.834], [0.0, 9.834, 0.0], [9.834, 0.0, 0.0]], "the_16_nearest_atoms_from_the_guest_by_charge_Å": {"+1": [["Sc", -0.92, 1.01, 1.9], ["Sc", 1.9, 0.58, -1.39], ["Sc", -0.8, -1.82, -1.39], ["Sc", 1.39, -1.67, 1.32], ["O", -1.76, 1.96, 0.21], ["O", 0.56, -0.68, -2.62], ["O", 0.59, -0.3, 2.77], ["O", 2.81, -0.66, 0.15], ["O", 0.62, -2.88, -0.25], ["O", 0.64, 2.03, -2.15], ["O", -2.17, -0.38, -2.14], ["O", -2.11, -0.64, 2.37], ["O", -2.06, -2.54, 0.15], ["O", 2.76, 2.03, -0.27], ["O", 0.48, 2.43, 2.39], ["Sc", -0.78, 0.83, -3.29]], "0": [["Sc", -1.0, 0.97, 1.91], ["Sc", -0.86, -1.83, -1.36], ["Sc", 1.89, 0.62, -1.49], ["Sc", 1.33, -1.69, 1.32], ["O", -1.85, 1.93, 0.23], ["O", 0.49, -0.71, -2.62], ["O", 0.51, -0.34, 2.78], ["O", 2.77, -0.7, 0.16], ["O", 0.46, 2.0, -2.09], ["O", 0.56, -2.91, -0.23], ["O", -2.23, -0.41, -2.13], ["O", -2.18, -0.68, 2.4], ["O", -2.12, -2.56, 0.17], ["O", 2.68, 2.0, -0.2], ["O", 0.41, 2.39, 2.41], ["Sc", -0.86, 0.8, -3.27]], "-1": [["Sc", -1.02, 0.97, 1.9], ["Sc", -0.87, -1.82, -1.37], ["Sc", 1.33, -1.69, 1.32], ["Sc", 1.9, 0.66, -1.54], ["O", -1.86, 1.94, 0.22], ["O", 0.48, -0.71, -2.63], ["O", 0.5, -0.34, 2.77], ["O", 2.77, -0.71, 0.17], ["O", 0.4, 1.99, -2.05], ["O", 0.54, -2.9, -0.23], ["O", -2.24, -0.41, -2.13], ["O", 2.65, 1.99, -0.18], ["O", -2.19, -0.68, 2.4], ["O", -2.13, -2.56, 0.16], ["O", 0.4, 2.4, 2.4], ["Sc", -0.87, 0.81, -3.27]]}}}, "notes": {"on all the methods": ["Charges from +1 to −1 were calculated, in a supercell of 80 atoms whose images lie 9.8 Å apart. There, at one mean-value k-point, away from Γ, VASP relaxed 43 defect structures with PBEsol, and then, with r²SCAN, the best at each charge that the defect held. A relaxation stops, often at its first step in the second functional, once it is predicted to gain under 4 meV more in the first or 8 meV in the second (16 after its first step), and that gain is counted. One that runs out of steps may have up to 50 meV left. The size correction (after Kumagai and Oba) uses a static permittivity of 15.6. Of the structures in PBEsol, 28 began from random distortions, at charges of +1, 0 and −1, and 13 of these came to no usable end. Where PBEsol left other forms near the best there, the lowest few were relaxed in r²SCAN too. That stage found no clearly lower state that is counted.", "Only the nearest neighbours are listed, so longer bonds may be left out.", "Every value leaves out spin–orbit coupling, which in r²SCAN hardly changes the host's gap.", "The host was relaxed with its symmetry kept. On a coarser k-mesh that both codes took, VASP's gap with the supercell's PAW files differs from our DFT code's in HSE06 by −0.010 eV (−0.2%), and in DD-RSH-CAM by +0.015 eV (+0.2%).", "DD-RSH-CAM's share of exact exchange comes from the electronic permittivity in r²SCAN, and wasn't made self-consistent. Fitted to the screening in the random-phase approximation on r²SCAN's bands, its inverse range is 1.45 Å⁻¹.", "The search can still miss a lower structure. In 91 settled defects of a random sample, twelve further random starting structures at each charge that they held lowered the least energy at some Fermi level by over 0.1 eV in 11, in r²SCAN's first supercell. The median of those falls was 0.4 eV (17% of the gap), and the largest 1.9 eV. Counting unstable charges too, 27 of 424 states fell by over 0.1 eV. This record's values include no such further random structures.", "To scale any error here, 0.1 eV is 1.8% of this crystal's gap in HSE06. The tests and other runs of ours that the methods' notes cite mostly used earlier builds of the programs."], "on r²SCAN": ["Aligned by the mean electrostatic potential, HSE06's valence-band top lies 0.68 eV below r²SCAN's, and its conduction-band bottom 0.57 eV above r²SCAN's, whose gap is 4.45 eV with the supercell's settings. Unless it is said below, a deep level stays put while those edges move, so its depth changes by that edge's shift.", "With r²SCAN, VASP also relaxed the states that are stable or nearly so in a larger supercell, of 160 atoms whose images lie 13.9 Å apart, and corrected them likewise. That changed their energies by −0.02 eV at +1, +0.01 eV at 0, −0.07 eV at 0 with the electron trapped and +0.09 eV at −1. The results include those changes, while the structures and the relaxation that follows a capture are the first cell's. Any other charge takes the change of the nearest one that was repeated without a trapped carrier. Counting from the valence-band top, the first cell alone gave (+1/0) at 4.86 eV; (0/−1) at 5.10 eV.", "At a charge of +1, it has 4 Sc at 2.34 to 2.55 Å and 3 O at 2.65 to 2.85 Å, where O had 4 Sc at 2.08 to 2.16 Å and 3 O at 2.73 to 2.84 Å, and lies 0.3 Å off the site. At a charge of 0, with one unpaired electron and 58% of the atoms' spin on two Sc, it has 4 Sc at 2.36 to 2.53 Å and 4 O at 2.68 to 2.86 Å, where O had 4 Sc at 2.08 to 2.16 Å and 4 O at 2.73 to 2.84 Å, and lies 0.3 Å off the site.", "Of that relaxation, 0.23 eV is the correction for the cell's size, mostly for the ions' polarisation beyond it. The motion and its forces are only those within the cell. By the forces that set off that motion, the phonons' mean energy is 60 meV, and so the Huang–Rhys factor is 18. That makes the band 0.61 eV wide at half its height in the cold, and 0.67 eV at 300 K. The two states' parabolas cross 3.2 eV up, which is the classical barrier to capture without light. Any error in HSE06's gap passes into these energies. Stiff modes rule the phonons' mean energy, so the Huang–Rhys factor is a lower bound. The hole is taken from its band's edge, though by this method it first traps itself in this crystal, by 0.43 eV, which would lower the zero-phonon line by as much. In our tests of an earlier version of this method in GaN, emission peaks were 0.15 to 0.9 eV too low, or 4 to 26% of its gap.", "Cl₂ and O₂ are taken as no richer than at 1000 K and 1 bar, and all else is at 0 K. With the Fermi level less than 2.56 eV above the valence-band top its energy is below zero, so it would form until it had pushed the Fermi level back.", "The supercell's shape and volume were held, and the strain around this Cl reaches its images, so the formation energies may be too high or too low.", "The level (0/−1) lies inside r²SCAN's own conduction band, and would leave the gap if it moved with that edge to HSE06's. HSE06 often makes so wide a gap too narrow, by a few tenths of an eV or, in the widest, by over 2 eV, so levels may lie further from one edge or both than is given, and one just inside the true gap may be missed. The edges' error also passes into the formation energies of charged states, and of those with a shallow or localised carrier.", "The chemical potentials rest on energies at 0 K in r²SCAN, by our DFT code, of the elements, the host and any competing phases, each relaxed within its symmetry and searched for lower magnetic states in small cells. Those phases were picked from lists of known and predicted crystals by earlier calculations and learned potentials' estimates, so one may have been missed. Unmeasured cells that seem to be only the host with a little of the guest weren't counted.", "The potentials depend on a compound of which our lists have no measured structure. If it isn't really so stable, the defect would usually cost less.", "Between the charges +1 and 0 this Cl's Bader charge changes by only 0.01 e, so the carriers that make that difference probably lie mostly on the host's atoms.", "Between the charges 0 and −1 this Cl's Bader charge changes by only 0.01 e, so the carriers that make that difference probably lie mostly on the host's atoms."], "on HSE06": ["Our DFT code then relaxed the perfect cell and four of the defect's structures in HSE06, on the same lattice. The perfect cell's atoms moved by up to 0.01 Å, which gained 0.01 eV, and the defect's structures were given the same moves beforehand. The valence-band top and the gap of 5.71 eV are HSE06's by our DFT code for the crystal's own cell, whose atoms were relaxed likewise, but on a k-mesh and with its symmetry kept. That widened the gap by 0.02 eV.", "At each structure's end our DFT code searched for a lower electronic state, with the net spin free. The atoms were held in that search, so it can miss a state that is lower only once they have moved. For the states that count it found none more than 0.03 eV lower.", "With r²SCAN, VASP also relaxed the states that are stable or nearly so in a larger supercell, of 160 atoms whose images lie 13.9 Å apart, and corrected them likewise. That changed their energies by −0.02 eV at +1, +0.01 eV at 0 and +0.09 eV at −1. HSE06 wasn't run in that cell, and its energies at those charges are given the same changes. Any other charge takes the change of the nearest one that was repeated without a trapped carrier. Where its own electron is spread and not trapped, that state takes the change of the one without it.", "As the Fermi level rises through the gap, the defect's charge goes from +1 to 0, then −1. (+1/0) lies 5.07 eV above the valence-band top and 0.64 eV below the conduction-band bottom. (0/−1) lies 5.33 eV above the valence-band top and 0.38 eV below the conduction-band bottom.", "At a charge of +1, it has 4 Sc at 2.36 to 2.55 Å and 3 O at 2.66 to 2.84 Å, where O had 4 Sc at 2.08 to 2.15 Å and 3 O at 2.72 to 2.86 Å, and lies 0.3 Å off the site. At a charge of 0, with one unpaired electron and 65% of the atoms' spin on three Sc, it has 4 Sc at 2.36 to 2.54 Å and 4 O at 2.68 to 2.86 Å, where O had 4 Sc at 2.08 to 2.15 Å and 4 O at 2.72 to 2.86 Å, and lies 0.3 Å off the site.", "The defect's own relaxation in HSE06 gained 0.00 eV at +1, 0.02 eV at 0 and 0.03 eV at −1.", "At a charge of 0 the defect can capture a hole from the valence-band top, which frees 5.07 eV. The atoms then move, by 2.0 amu^½ Å in mass-weighted distance, and give 1.12 eV to phonons, so the emission peaks at 3.95 eV. Of that relaxation, 0.24 eV is the correction for the cell's size, mostly for the ions' polarisation beyond it. The motion and its forces are only those within the cell. By the forces that set off that motion, the phonons' mean energy is 62 meV, and so the Huang–Rhys factor is 18. That makes the band 0.62 eV wide at half its height in the cold, and 0.68 eV at 300 K. The two states' parabolas cross 3.5 eV up, which is the classical barrier to capture without light. Any error in HSE06's gap passes into these energies. Stiff modes rule the phonons' mean energy, so the Huang–Rhys factor is a lower bound. This hybrid's light, as it's calculated here, wasn't checked against measurement.", "HSE06 often makes so wide a gap too narrow, by a few tenths of an eV or, in the widest, by over 2 eV, so levels may lie further from one edge or both than is given, and one just inside the true gap may be missed."], "on DD-RSH-CAM": ["Our DFT code then relaxed the perfect cell and four of the defect's structures in DD-RSH-CAM, on the same lattice. The perfect cell's atoms moved by up to 0.01 Å, which gained 0.05 eV, and the defect's structures were given the same moves beforehand. The valence-band top and the gap of 7.28 eV are DD-RSH-CAM's by our DFT code for the crystal's own cell, whose atoms were relaxed likewise, but on a k-mesh and with its symmetry kept. That widened the gap by 0.05 eV. DD-RSH-CAM's share of exact exchange falls from 100% at short range to 24% at long range, which is the inverse of the crystal's electronic permittivity, and is half way between at 0.3 Å.", "At each structure's end our DFT code searched for a lower electronic state, with the net spin free. The atoms were held in that search, so it can miss a state that is lower only once they have moved. For the states that count it found none more than 0.03 eV lower.", "With r²SCAN, VASP also relaxed the states that are stable or nearly so in a larger supercell, of 160 atoms whose images lie 13.9 Å apart, and corrected them likewise. That changed their energies by −0.02 eV at +1, +0.01 eV at 0 and +0.09 eV at −1. DD-RSH-CAM wasn't run in that cell, and its energies at those charges are given the same changes. Any other charge takes the change of the nearest one that was repeated without a trapped carrier. Where its own electron is spread and not trapped, that state takes the change of the one without it.", "As the Fermi level rises through the gap, the defect's charge goes from +1 to 0, then −1. (+1/0) lies 6.02 eV above the valence-band top and 1.25 eV below the conduction-band bottom. (0/−1) lies 6.32 eV above the valence-band top and 0.96 eV below the conduction-band bottom.", "That puts (+1/0) 0.81 eV and (0/−1) 0.51 eV below HSE06's conduction-band bottom.", "At a charge of +1, it has 4 Sc at 2.34 to 2.55 Å and 3 O at 2.67 to 2.84 Å, where O had 4 Sc at 2.08 to 2.15 Å and 3 O at 2.71 to 2.87 Å, and lies 0.3 Å off the site. At a charge of 0, with one unpaired electron and 64% of the atoms' spin on three Sc, it has 4 Sc at 2.36 to 2.54 Å and 4 O at 2.69 to 2.87 Å, where O had 4 Sc at 2.08 to 2.15 Å and 4 O at 2.71 to 2.87 Å, and lies 0.3 Å off the site.", "The defect's own relaxation in DD-RSH-CAM gained 0.01 eV at +1, 0.03 eV at 0 and 0.05 eV at −1.", "At a charge of 0 the defect can capture a hole from the valence-band top, which frees 6.02 eV. The atoms then move, by 2.0 amu^½ Å in mass-weighted distance, and give 1.24 eV to phonons, so the emission peaks at 4.79 eV. Of that relaxation, 0.23 eV is the correction for the cell's size, mostly for the ions' polarisation beyond it. The motion and its forces are only those within the cell. By the forces that set off that motion, the phonons' mean energy is 64 meV, and so the Huang–Rhys factor is 19. That makes the band 0.66 eV wide at half its height in the cold, and 0.72 eV at 300 K. The two states' parabolas cross 4.6 eV up, which is the classical barrier to capture without light. Any error in DD-RSH-CAM's gap passes into these energies. Stiff modes rule the phonons' mean energy, so the Huang–Rhys factor is a lower bound. This hybrid's light, as it's calculated here, wasn't checked against measurement.", "In our tests on oxides of Zn, Cd or main-group metals, DD-RSH-CAM's gap was usually wider than the measured one, in nine of them by 0.7 eV on average. So this gap may be too wide, and levels may lie nearer one edge or both than is given."]}, "run_times": ["HSE06 single point, with a search for lower states, in our DFT code (80 atoms): 18 s on one H200.", "HSE06 relaxation, with a search for lower states, in our DFT code (80 atoms): 15 s on one H200.", "HSE06 band edges of the host in our DFT code (40 atoms): 44 s on 16 vCPUs (AMD EPYC).", "HSE06 relaxation of the host's own cell in our DFT code (40 atoms): 368 s on 8 vCPUs (Intel Xeon).", "HSE06 band edges of the host in our DFT code (40 atoms): 79 s on 8 vCPUs (AMD EPYC).", "HSE06 relaxation, with a search for lower states, in our DFT code, 4 runs (80 atoms): 1,021 to 3,068 s each on 8 vCPUs (AMD EPYC, Intel Xeon).", "DD-RSH-CAM single point, with a search for lower states, in our DFT code, 2 runs (80 atoms): 479 to 509 s each on 8 vCPUs (AMD EPYC, Intel Xeon).", "DD-RSH-CAM relaxation, with a search for lower states, in our DFT code, 5 runs (80 atoms): 453 to 4,208 s each on 8 vCPUs (AMD EPYC, Intel Xeon).", "DD-RSH-CAM band edges of the host in our DFT code, 2 runs (40 atoms): 67 to 193 s each on 16 vCPUs (AMD EPYC, Intel Xeon).", "DD-RSH-CAM relaxation of the host's own cell in our DFT code (40 atoms): 847 s on 8 vCPUs (Intel Xeon).", "HSE06 single point, with a search for lower states, in our DFT code (80 atoms): 279 s on 8 vCPUs (Intel Xeon).", "HSE06 single point of a reference in our DFT code, 2 runs (2 atoms): 6 to 10 s each on 8 vCPUs (AMD EPYC).", "r²SCAN single point, with a search for lower states, in our DFT code, 4 runs (80 atoms): 55 to 161 s each on 8 vCPUs (AMD EPYC, Intel Xeon).", "r²SCAN single point of a reference in our DFT code, 2 runs (2 atoms): 4 to 9 s each on 8 vCPUs (AMD EPYC)."]}